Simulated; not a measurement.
{"formula": "Al2O3", "space_group": "C2/m", "property": "dielectric response", "method": {"name": "r²SCAN perturbation theory, at 0 K", "program": "dft", "known_error": "In our tests against measurements, in r²SCAN, electronic permittivities of main-group and closed-shell compounds were typically 4% too high (65 crystals), and static ones under 20 were 4% off (85, mostly measured at room temperature)."}, "notes": ["The indices and the reflectance, at normal incidence, hold well below the gap and above the vibrations, and the polarisability is by Clausius and Mossotti's relation. A single permittivity is a mean over directions, and the single index and the reflectance follow from the mean electronic permittivity. The principal indices are listed lowest first, and the birefringence is their spread.", "Tensors have x along a and y in the plane of a and b, and a Born tensor is that of the atom at its site's listed position, with a row for each direction of the field. An element's sites are numbered in the structure's order.", "The listed frequencies are harmonic, at Γ and transverse, with each degenerate set given once. Stability away from Γ wasn't calculated.", "The remaining notes are on the crystal's structure and ground state.", "A real form can lie above another if it is made at high pressure or temperature. DFT can also misrank two forms, as r²SCAN puts rutile above anatase, and hcp Co above bcc.", "The gap in r²SCAN is typically 20 to 30% too narrow, by our tests."], "structure": {"cell": {"a": 11.807, "b": 2.909, "c": 5.62, "beta": 104.06}, "sites": [["Al", "4i", 0.0904, 0, 0.2957], ["Al", "4i", 0.342, 0, 0.1828], ["O", "4i", 0.1606, 0, 0.6089], ["O", "4i", 0.1734, 0, 0.067], ["O", "4i", 0.4951, 0, 0.7572]], "relaxed_in": "r²SCAN", "starting_structure": "a measured one from the Crystallography Open Database"}, "values": {"static_permittivity": 8.34, "electronic_permittivity": 2.97, "ionic_permittivity": 5.37, "refractive_index": 1.72, "principal_refractive_indices": [1.72, 1.723, 1.73], "birefringence": 0.01, "reflectance_below_the_gap": 0.071, "electronic_polarisability_Å3_per_formula_unit": 4.43, "static_permittivity_tensor": [[8.09, 0, -0.17], [0, 8.52, 0], [-0.17, 0, 8.41]], "electronic_permittivity_tensor": [[2.96, 0, 0.01], [0, 2.99, 0], [0.01, 0, 2.96]], "born_charges_e": [{"site": "Al1", "mean": 2.75, "tensor": [[2.7, 0, -0.13], [0, 2.74, 0], [-0.11, 0, 2.82]]}, {"site": "Al2", "mean": 2.98, "tensor": [[2.94, 0, 0.17], [0, 3.11, 0], [0.14, 0, 2.89]]}, {"site": "O1", "mean": -1.91, "tensor": [[-1.55, 0, -0.04], [0, -1.97, 0], [-0.02, 0, -2.21]]}, {"site": "O2", "mean": -1.97, "tensor": [[-2.0, 0, 0.13], [0, -1.88, 0], [0.13, 0, -2.02]]}, {"site": "O3", "mean": -1.86, "tensor": [[-2.09, 0, -0.13], [0, -2.0, 0], [-0.14, 0, -1.49]]}], "infrared_active_frequencies_cm-1": [276, 317, 350, 360, 451, 513, 514, 583, 666, 757, 785, 827], "permittivity_that_each_adds": [0.02, 0.98, 0.69, 0.53, 0.04, 0.89, 0.98, 0.23, 0.51, 0.11, 0.25, 0.15], "other_optical_frequencies_cm-1": [198, 208, 243, 252, 298, 405, 449, 460, 531, 564, 624, 743, 761, 778, 843], "highest_polar_longitudinal_frequency_cm-1": 961}, "measured": ["Measured on Al2O3 (R-3c): electronic permittivity 3.1 (single crystal, 300 K).", "Measured on Al2O3 (amorphous): electronic permittivity 3.2.", "Measured on Al2O3 (corundum, R-3c): highest zone-centre phonon 751 cm⁻¹ (ceramic, Raman backscattering).", "Measured on Al2O3 (corundum, R-3c): refractive index 1.76 (average value).", "Measured on Al2O3 (sapphire, R-3c): refractive index 1.761 (single crystal, at 775 nm).", "Measured on Al2O3 (sapphire, R-3c): refractive index 1.768 (single crystal, at 587.6 nm).", "Measured on Al2O3 (sapphire, R-3c): size of the birefringence 0.0079 (single crystal, at 900 nm).", "Measured on Al2O3 (corundum, R-3c): size of the birefringence 0.008 (single crystal, visible).", "Measured on Al2O3 (phase not stated): size of the birefringence 0.008.", "Measured on Al2O3 (corundum, R-3c): static permittivity 9.9.", "Measured on Al2O3 (R-3c): static permittivity 10 (substrate, at 10 GHz).", "Measured on Al2O3 (phase not stated): static permittivity 9 (293 K, at 60 Hz)."], "ground_state": {"method": "r²SCAN", "program": "dft", "energy_above_hull_meV_per_atom": 20, "magnetic_order": "none"}, "notes_on_the_results": {"notes": ["Of the 5.37 that the ions add to the mean permittivity, 0.98 comes from the vibration at 514 cm⁻¹ (kinetic energy 71% O and 29% Al), 0.98 from that at 317 cm⁻¹ (83% O and 17% Al) and 0.89 from that at 513 cm⁻¹ (69% O and 31% Al). The polar vibrations' mean frequency, weighted by what each adds and taken over inverse squares, is 427 cm⁻¹.", "The lowest optical vibration's kinetic energy is 66% Al and 34% O, and the highest one's 82% O and 18% Al.", "The structure's symmetry forbids piezoelectricity.", "The remaining notes are on the crystal's structure and ground state.", "The crystal lies 20 meV per atom above another structure of this formula, a measured one (COD 2300448) in space group R-3c."]}, "run_times": {"this_property": ["r²SCAN DFPT Γ-point phonons, permittivity and Born charges with their ground state (10 atoms, 96 k-points, 288-point k-mesh for the field's response in a reduced basis): 64 s on 16 vCPUs (AMD EPYC)."]}}